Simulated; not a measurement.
{"formula": "Ta2W5Mo5", "space_group": "C2/m", "property": "Bader charges", "method": {"name": "r²SCAN, with Bader's analysis of the density", "program": "our DFT code", "known_error": "In our tests on over 100 crystals, our DFT code's and VASP's mean charges of an element differed by 0.01 e in the median, and by about 0.3 e at most, in perchlorates, where our DFT code's match a calculation with all the electrons."}, "notes": ["Sites are numbered by element in the order of the structure's list, and are given only where an element's atoms differ by 0.05 e or more.", "A Bader charge is not an oxidation state: in a salt it's usually smaller, and in an alloy it also counts how the atoms share the space.", "Our own script averages the atoms' charges, and gives any maximum of the density on a bond between two like atoms of a non-metal or metalloid to those atoms.", "Electrons between the atoms, as in an electride, count as an atom's unless the density has a maximum there.", "The values leave out spin–orbit coupling."], "structure": {"cell": {"a": 13.475, "b": 3.18, "c": 10.063, "beta": 116.5}, "sites": [["Ta", "4i", 0.4163, 0, 0.7501], ["W", "2a", 0, 0, 0], ["W", "4i", 0.0857, 0, 0.7502], ["W", "4i", 0.1674, 0, 0.503], ["Mo", "2d", 0, 0.5, 0.5], ["Mo", "4i", 0.2522, 0, 0.2502], ["Mo", "4i", 0.3332, 0, 0.0004]], "relaxed_in": "r²SCAN", "starting_structure": "a calculated one from the Alexandria database"}, "values": {"mean_charges_e": {"Ta": 0.72, "W": -0.29, "Mo": 0.0}, "charges_of_unlike_sites_e": {"W1": -0.44, "W2": -0.24, "W3": -0.26, "Mo1": 0.05, "Mo2": -0.06, "Mo3": 0.03}, "mean_basin_volumes_Å3": {"Ta": 14.4, "W": 17.3, "Mo": 15.6}}, "ground_state": {"method": "r²SCAN", "program": "our DFT code", "energy_above_hull_meV_per_atom": 27, "magnetic_order": "none"}, "run_times": {"this_property": ["Our DFT code, r²SCAN single point with Bader charges (12 atoms, 480 k-points): 27 s on 16 vCPUs (AMD EPYC)."]}}